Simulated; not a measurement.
{"formula": "TlCu2SnF8", "space_group": "P-1", "property": "magnetic ground state among collinear orders", "method": {"name": "r²SCAN", "program": "dft", "known_error": "On insulators without a U in our tests, it told rightly whether a magnet has a net moment or is an antiferromagnet in 124 of 135, missed measured ordered moments by 0.4 μB on average, and gave an order to 9 of 22 that really have none. Its competing phases and elements may have used any of our builds. Put on one zero, their energies agreed within 0.13 meV per atom in nine of ten, but about one magnetic run in fifty ended in another state."}, "notes": ["The moments are spins alone, and a site's is that within a sphere whose radius is about 0.4 of its atom's shortest bond.", "A label such as F4 counts that element's sites, in the structure's order.", "The values with spin–orbit coupling rest on a further run, with no atom moved and the spins started along c. All the others leave it out."], "caution": "Some of these results are doubtful; see the notes after them.", "values": {"magnetic_order": "ferromagnetic", "kind_of_order_is_decided_in_this_method": false, "net_moment_μB_per_formula_unit": 1.0, "magnetisation_T": 0.064, "site_moments_μB": {"Cu": 0.42, "F4": 0.06}, "with_spin_orbit": {"sizes_of_spin_moments_μB": {"Cu": 0.42}, "net_spin_moment_μB_per_formula_unit": 1.0}, "without_it_on_the_same_k_points": {"sizes_of_spin_moments_μB": {"Cu": 0.42}, "net_spin_moment_μB_per_formula_unit": 1.0}, "list_of_orders": [{"order": "parallel spins", "energy_meV_per_magnetic_atom": 0}, {"order": "spins opposed in none of the Cu–Cu pairs at 3.10 Å, all at 4.93 Å, all at 4.99 Å and all at 5.30 Å", "energy_meV_per_magnetic_atom": 0.1}, {"order": "spins opposed in none of the Cu–Cu pairs at 3.10 Å, none at 4.93 Å, none at 4.99 Å and all at 5.30 Å", "energy_meV_per_magnetic_atom": 0.2}, {"order": "spins opposed in none of the Cu–Cu pairs at 3.10 Å, all at 4.93 Å, all at 4.99 Å and none at 5.30 Å", "energy_meV_per_magnetic_atom": 0.2}, {"order": "spins opposed in all of the Cu–Cu pairs at 3.10 Å, none at 4.93 Å, none at 4.99 Å and none at 5.30 Å", "energy_meV_per_magnetic_atom": 39}]}, "structure": {"cell": {"a": 4.933, "b": 5.298, "c": 7.886, "alpha": 71.54, "beta": 73.7, "gamma": 72.8}, "sites": [["Tl", "1a", 0, 0, 0], ["Cu", "2i", 0.41, 0.4924, 0.206], ["Sn", "1b", 0, 0, 0.5], ["F", "2i", 0.1784, 0.7676, 0.7085], ["F", "2i", 0.3009, 0.8006, 0.3304], ["F", "2i", 0.239, 0.2677, 0.4458], ["F", "2i", 0.4008, 0.2974, 0.0288]], "relaxed_in": "r²SCAN", "starting_structure": "a calculated one from the Alexandria database"}, "ground_state": {"method": "r²SCAN", "program": "dft", "energy_above_hull_meV_per_atom": 79}, "notes_on_the_results": {"notes": ["By their coarse meshes of k-points, the list's energies can be several meV off.", "The magnetic order is undecided, since the lowest states are too close to rank with confidence. One of them has opposed spins and no net moment, and the values are for another.", "This is the lowest state found from 23 collinear starts. The list's distances and energies, per Cu, are from rougher runs with fewer k-points, on the structure relaxed from parallel spins. With the full k-points, and relaxed only where that promised a gain, the best other state lies 0.1 meV per Cu higher. The list leaves out further states, from +1.1 up.", "Without a U, the gap in r²SCAN of a compound with moments on an open d shell can be several times too narrow."]}}